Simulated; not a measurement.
{"formula": "PaPtBe", "space_group": "P6_3/mmc", "property": "electric field gradients and quadrupole couplings", "method": {"name": "r²SCAN", "program": "dft", "known_error": "These runs use the DFT code's usual PAW data, as the ground state did."}, "notes": ["The gradients are for atoms at rest. Vzz is the tensor's principal value of largest size. A coupling is the size of eQVzz/h, for the isotope's tabulated quadrupole moment Q (Stone, IAEA, INDC(NDS)-0833, 2021).", "Spin–orbit coupling is left out, which can move the gradients at and beside Pa and Pt. In our tests it moved some heavy elements' by next to nothing, and Bi's in Bi₂Se₃ by over half.", "We haven't compared a gradient at Pt with measurement, so the known error doesn't cover it.", "The gradients are those of the magnetic state, whose order, uneven filling of the orbitals or slight distortion can give a site a gradient or an asymmetry that the structure's symmetry forbids. Where it makes a site's atoms differ, the largest is given. An NQR line leaves out the hyperfine field of that order, which would split it.", "The remaining notes are on the crystal's structure and ground state.", "Few compounds of Pa have been made, so a missing competing phase is likelier than usual.", "DFT can miss strong correlation in the 5f bands of protactinium, so the real states at the Fermi level may be quite different."], "caution": "Some of these results are doubtful; see the notes after them.", "values": {"sites": {"Pa": {"Vzz_1e21_V_per_m2": null}, "Pt": {"Vzz_1e21_V_per_m2": 48.3, "asymmetry": 0.0, "Vzz_axis": "along c"}, "Be": {"Vzz_1e21_V_per_m2": 0.59, "asymmetry": 0.0, "isotope": "9Be", "quadrupole_coupling_size_MHz": 0.751, "highest_NQR_line_MHz": 0.375}}}, "structure": {"cell": {"a": 4.235, "c": 6.808}, "sites": [["Pa", "2a", 0, 0, 0], ["Pt", "2c", "1/3", "2/3", 0.25], ["Be", "2d", "1/3", "2/3", 0.75]], "relaxed_in": "r²SCAN", "starting_structure": "a calculated one from the Open Quantum Materials Database"}, "ground_state": {"method": "r²SCAN", "program": "dft", "energy_above_hull_meV_per_atom": 7, "magnetic_order": "ferromagnetic", "kind_of_order_is_decided_in_this_method": false}, "notes_on_the_results": {"notes": ["In 10²¹ V/m², Vzz comes out as +34.1 (asymmetry 0.00) at Pa. That isn't given as a value, since the f shell may be partly filled, and this calculation can't be relied on for which of its orbitals are filled.", "By Löwdin's projections in the DFT code, Pt's d orbitals hold 8.63 electrons, and dxy + dx²−y² − (dxz + dyz)/2 − dz² is −0.06, with z along the axis of Vzz. These counts move charge from anions to cations, so they compare only between sites with like neighbours, and to about 0.03 electron. A positive imbalance makes Vzz more positive, but uneven p orbitals, which aren't counted, often outweigh it.", "The gradient at Pt is what is left of large parts that cancel.", "At Be, a coarser mesh of k-points may change the gradient by up to a quarter, or by 0.04 × 10²¹ V/m² where it is small.", "The remaining notes are on the crystal's structure and ground state.", "The magnetic order is undecided, since a rougher run with opposed spins, which are slight within the atomic spheres, ended near or below parallel spins and wasn't followed up. DFT often gives a metal weak moments that the real one lacks, so this one's may not be real.", "The moments vanish in a run with spin–orbit coupling, so the magnetic order that is given may exist only without it."]}, "run_times": {"this_property": ["r²SCAN single point with electric field gradients (6 atoms, 4,332 k-points, spin-polarised): 1.9 min on 4 vCPUs (Intel Xeon).", "r²SCAN single point with electric field gradients on a coarser k-mesh as a check (6 atoms, 2,250 k-points, spin-polarised): 52 s on 4 vCPUs (Intel Xeon).", "r²SCAN single point (6 atoms, 1,152 k-points, spin-polarised): 52 s on 4 vCPUs (Intel Xeon).", "Together these used 15 vCPU-minutes."]}}